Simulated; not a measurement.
{"formula": "VW2Mo", "space_group": "Fm-3m", "property": "orbital make-up of the electronic states", "method": {"name": "r²SCAN, with Löwdin's projections of the states", "program": "our DFT code", "known_error": "In our tests on 61 crystals, our DFT code and VASP agreed within 0.05 eV on a centre and 1 point on a share nine times in ten, but another choice of orbitals often changes a share by 10 to 60% of itself, and typically moves a centre by 0.1 eV, or by 0.3 for an early metal's d and 0.7 for a metal's p."}, "notes": ["Our DFT code projects the states on free atoms' orbitals, made orthogonal by Löwdin's method, and our own script averages over energy, so counts and shares are approximate.", "A shell's centre is the mean energy of the middle 80% of its filled states, over all its element's atoms, and its marks are the means around their 10% and 90% points. Its count includes its share of the bonds, so a formally empty shell has one too.", "Energies are from the Fermi level, and states are counted down to −17 eV. A shell may have gaps between its marks, so its centre is a mean and needn't be a level. Weight in a distant band can pull a mark far out, and the centre too.", "Densities of states are of both spins, and are converged to about 5%, except beside narrow peaks and in dips. Those at the Fermi level are averaged over about 0.1 eV, so beside a steep edge they take in its tail.", "The rest of the states lies in shells that aren't named, such as most elements' outer s, or in no orbital, as between the atoms. Most metals' empty p shells aren't projected on, so their neighbours' counts and shares take in part of that weight.", "These states are calculated without spin–orbit coupling, which would split W 5d."], "caution": "The crystal's structure or ground state is in some doubt; see the notes after the results.", "values": {"filled_shells": {"V 3d": {"electrons_per_atom": 3.9, "centre_eV": -1.77, "lower_mark_eV": -4.1, "upper_mark_eV": -0.5}, "W 5d": {"electrons_per_atom": 4.9, "centre_eV": -2.58, "lower_mark_eV": -4.6, "upper_mark_eV": -0.9}, "Mo 4d": {"electrons_per_atom": 5.3, "centre_eV": -2.88, "lower_mark_eV": -4.8, "upper_mark_eV": -1.0}}, "states_at_the_fermi_level_per_eV_per_atom": 0.42, "mean_states_per_eV_per_atom_in_ranges_from_the_fermi_level": {"−1.5 to 0 eV": 1.07, "−0.3 to 0 eV": 0.46, "0 to 0.3 eV": 0.39, "0 to 1.5 eV": 0.58}, "shares_at_the_fermi_level_percent": {"W 5d": 33, "V 3d": 28, "Mo 4d": 18, "the rest": 21}, "states_at_the_fermi_level_per_eV_per_atom_of_its_element": {"V 3d": 0.47, "W 5d": 0.28, "Mo 4d": 0.29}}, "structure": {"cell": {"a": 6.23}, "sites": [["V", "4a", 0, 0, 0], ["W", "8c", 0.25, 0.25, 0.25], ["Mo", "4b", 0.5, 0.5, 0.5]], "relaxed_in": "r²SCAN", "starting_structure": "a calculated one from the Alexandria database"}, "ground_state": {"method": "r²SCAN", "program": "our DFT code", "energy_above_hull_meV_per_atom": 17, "magnetic_order": "none"}, "notes_on_the_results": {"notes": ["Within 1.5 eV of the Fermi level the density of states, per eV and atom and averaged over about 0.1 eV, is highest (1.71) at −1.20 eV. It stays above half of that from −2.03 to −0.53 eV, which reaches beyond those 1.5 eV. Within 1.5 eV of the Fermi level it is lowest (0.38) at +0.45 eV.", "The remaining notes are on the crystal's structure and ground state.", "Another structure of this formula, one from OQMD in space group F-43m, lies 15 meV per atom below the crystal."]}, "run_times": {"this_property": ["Our DFT code, r²SCAN single point with density of states (4 atoms, 10×10×10 k-mesh, 18×18×18 k-mesh for the density of states): 19 s on 4 vCPUs (Intel Xeon)."]}}